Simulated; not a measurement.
{"formula": "NaLi3Mg4F12", "space_group": "Im-3", "property": "spin–orbit splittings at the band edges", "method": {"name": "r²SCAN with spin–orbit coupling", "program": "dft", "known_error": "In our tests on 11 semiconductors with no atom heavier than tellurium, r²SCAN's split-off energies were typically 5% under the measured ones (in Carrier and Wei, arXiv:cond-mat/0403409), while its gaps are usually too narrow, and its spin splittings have had only one test against measurement (Sakano et al., arXiv:1205.3005)."}, "notes": ["The bands, and so the gap, were made self-consistent with spin–orbit coupling, with no atom moved.", "The crystal has an inversion, which with time reversal keeps every level twofold, so no band's spins are split.", "The remaining notes are on the crystal's structure and ground state.", "The gap of a halide in r²SCAN is typically 25 to 35% too narrow, by our tests."], "structure": {"cell": {"a": 7.431}, "sites": [["Na", "2a", 0, 0, 0], ["Li", "6b", 0, 0.5, 0.5], ["Mg", "8c", 0.25, 0.25, 0.25], ["F", "24g", 0, 0.1798, 0.3062]], "relaxed_in": "r²SCAN", "starting_structure": "a calculated one from the Alexandria database"}, "values": {"r²SCAN_gap_without_the_coupling_eV": 8.28, "r²SCAN_gap_with_the_coupling_eV": 8.27, "valence_top_at": "H", "conduction_bottom_at": "Γ", "valence_split_off_energy_eV": 0.014, "valence_spin_splitting_meV": 0, "valence_spin_splitting_coefficient_α_eV_Å": 0, "conduction_spin_splitting_meV": 0, "conduction_spin_splitting_coefficient_α_eV_Å": 0}, "ground_state": {"method": "r²SCAN", "program": "dft", "energy_above_hull_meV_per_atom": 32, "magnetic_order": "none"}, "notes_on_the_results": {"notes": ["Without the coupling, the valence edge at H is a threefold level. With it, the edge there is twofold, counting spins, and a fourfold level lies 14 meV lower, which is the split-off energy. The coupling has the reverse of its sign in p orbitals, so papers often give this energy a minus sign.", "Without the coupling, the conduction edge isn't a threefold level that lies clear of the other bands, so it gets no split-off energy."]}, "run_times": {"this_property": ["r²SCAN+SOC single point with band energies (20 atoms, 4×4×4 k-mesh, with a search for the band edges over many further k-points): 5 s on 16 vCPUs (AMD EPYC)."]}}